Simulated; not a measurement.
{"material": "amorphous Sm₀.₇Ba₀.₃O₁.₃₅ on GaN", "family": "amorphous insulators on GaN and silicon carbide", "design": {"channel": "GaN", "host": "Sm", "guest": "Ba", "share": 0.3, "nitrogen": 0}, "what": "one periodic stack of amorphous Sm₀.₇Ba₀.₃O₁.₃₅ and GaN(0001), with two interfaces", "formula": "Ba12Ga120Sm28H18N120O63", "method": "Quenched from the melt with the learned potential PET-MAD, and partly relaxed in r²SCAN (our DFT code) with the channel's inner planes held. The barriers use this stack's line-up, HSE06 edges for the channel, and dielectric-dependent PBE0 edges for the vibrating glass. The channel is two mirrored halves, whose backs are capped with hydrogen and face each other across a gap.", "check_against_measurements": {"summary": "Barriers for holes were compared with 18 photoemission values from three groups, mostly of simple oxides on GaN. A change of insulator within one group's values was 0.63 eV off, against 1.03 eV for predicting no change, but among the metal oxides alone it was hardly better than predicting no change. Barriers for electrons failed the same check (1.6 eV off, no better than no change), and oxynitrides, the interface's own dipole and the other properties are unchecked.", "properties": {"barrier for holes": {"bar": "missed, with an error in a change of 0.63 eV, where 0.5 was allowed and predicting no change gives 1.03", "least_change_taken_as_resolved": "0.65 eV"}}, "failed": {"barrier for electrons": "an error in a change of 1.63 eV, against a bar of 0.50 and 1.60 for predicting no change"}}, "known_limit": "Against 12 measured cases on GaN and SiC, ten of this method's conduction edges were within about 0.8 eV, as often high as low. MgO's was about 3 eV too low, and that of an oxide of Al and Ti 1.5 eV too high. So a change in the barrier for electrons between insulators was no better than predicting none. Where our DFT code holds a lanthanide's 4f shell in the core, it uses pslibrary's PAW files with an added f projector. That projector was set by agreement with VASP, so a repeat in VASP isn't wholly independent.", "caveats": ["The learned potential treated Sm as Y. DFT has Sm with its 4f shell in the core, so the edges leave out any 4f levels.", "By our own rule, a cell is partly crystallised if its cations' strongest Bragg peak is over half a perfect crystal's. Glassy ones have 0.15 to 0.4 of it, and some lie between.", "The hybrid's gaps of these glasses can miss those of real films by about 2 eV either way. Silica's is 9.9 eV against a measured 8.9 (Afanas'ev and Stesmans, 2000), and MgO's barriers on GaN are 2.3 eV for holes and 0.1 for electrons, against a measured 1.2 and 2.8 (Supardan and colleagues, 2019)."], "quench_ps": 13.8, "partly_crystallised": false, "strongest_bragg_peak_of_the_cations": 0.246, "barriers_ev": {"electrons": 1.102, "holes": 0.352}, "r2scan_gap_at_one_k_point_ev": 2.01, "largest_force_left_ev_angstrom": 0.292, "structure_from_learned_potential": {"lattice_angstrom": [[9.567, 5.524, 0.0], [-9.567, 5.524, 0.0], [0.0, 0.0, 48.385]], "sites_fractional": [["Ga", 0.0043, 0.4973, 0.5829], ["Ga", 0.1683, 0.8338, 0.5803], ["Ga", 0.001, 0.0003, 0.5674], ["Ga", 0.1638, 0.3288, 0.5817], ["Ga", 0.337, 0.665, 0.5831], ["Ga", 0.3345, 0.1612, 0.5806], ["Ga", 0.5007, 0.4993, 0.5799], ["Ga", 0.6696, 0.8298, 0.5813], ["Ga", 0.5025, 0.9983, 0.5805], ["Ga", 0.6677, 0.3327, 0.5729], ["Ga", 0.8338, 0.6682, 0.5796], ["Ga", 0.836, 0.1685, 0.5821], ["N", 0.1682, 0.6653, 0.5682], ["N", 0.3358, 0.9976, 0.5663], ["N", 0.1712, 0.1674, 0.5656], ["N", 0.3312, 0.4955, 0.5675], ["N", 0.5036, 0.8318, 0.5675], ["N", 0.4991, 0.3301, 0.5661], ["N", 0.6669, 0.6647, 0.5661], ["N", 0.8326, 0.0011, 0.5661], ["N", 0.6695, 0.1661, 0.5665], ["N", 0.8373, 0.5005, 0.5673], ["N", 0.0014, 0.8319, 0.5649], ["N", 0.0004, 0.332, 0.5672], ["Ga", 0.1676, 0.6659, 0.5275], ["Ga", 0.3337, 0.9995, 0.5265], ["Ga", 0.1712, 0.1712, 0.525], ["Ga", 0.3328, 0.5002, 0.5272], ["Ga", 0.4995, 0.8321, 0.5271], ["Ga", 0.4986, 0.3333, 0.5255], ["Ga", 0.6664, 0.6667, 0.5263], ["Ga", 0.8289, 1.0, 0.5252], ["Ga", 0.6667, 0.1646, 0.5257], ["Ga", 0.8362, 0.5015, 0.526], ["Ga", 0.0006, 0.8298, 0.5246], ["Ga", 0.0002, 0.3335, 0.5271], ["N", 0.0, 0.5, 0.513], ["N", 0.1667, 0.8333, 0.513], ["N", 0.0, 0.0, 0.513], ["N", 0.1667, 0.3333, 0.513], ["N", 0.3333, 0.6667, 0.513], ["N", 0.3333, 0.1667, 0.513], ["N", 0.5, 0.5, 0.513], ["N", 0.6667, 0.8333, 0.513], ["N", 0.5, 0.0, 0.513], ["N", 0.6667, 0.3333, 0.513], ["N", 0.8333, 0.6667, 0.513], ["N", 0.8333, 0.1667, 0.513], ["Ga", 0.0, 0.5, 0.4725], ["Ga", 0.1667, 0.8333, 0.4725], ["Ga", 0.0, 0.0, 0.4725], ["Ga", 0.1667, 0.3333, 0.4725], ["Ga", 0.3333, 0.6667, 0.4725], ["Ga", 0.3333, 0.1667, 0.4725], ["Ga", 0.5, 0.5, 0.4725], ["Ga", 0.6667, 0.8333, 0.4725], ["Ga", 0.5, 0.0, 0.4725], ["Ga", 0.6667, 0.3333, 0.4725], ["Ga", 0.8333, 0.6667, 0.4725], ["Ga", 0.8333, 0.1667, 0.4725], ["N", 0.1667, 0.6667, 0.4593], ["N", 0.3333, 1.0, 0.4593], ["N", 0.1667, 0.1667, 0.4593], ["N", 0.3333, 0.5, 0.4593], ["N", 0.5, 0.8333, 0.4593], ["N", 0.5, 0.3333, 0.4593], ["N", 0.6667, 0.6667, 0.4593], ["N", 0.8333, 1.0, 0.4593], ["N", 0.6667, 0.1667, 0.4593], ["N", 0.8333, 0.5, 0.4593], ["N", 0.0, 0.8333, 0.4593], ["N", 1.0, 0.3333, 0.4593], ["Ga", 0.1667, 0.6667, 0.4188], ["Ga", 0.3333, 1.0, 0.4188], ["Ga", 0.1667, 0.1667, 0.4188], ["Ga", 0.3333, 0.5, 0.4188], ["Ga", 0.5, 0.8333, 0.4188], ["Ga", 0.5, 0.3333, 0.4188], ["Ga", 0.6667, 0.6667, 0.4188], ["Ga", 0.8333, 1.0, 0.4188], ["Ga", 0.6667, 0.1667, 0.4188], ["Ga", 0.8333, 0.5, 0.4188], ["Ga", 0.0, 0.8333, 0.4188], ["Ga", 1.0, 0.3333, 0.4188], ["N", 0.0, 0.5, 0.4056], ["N", 0.1667, 0.8333, 0.4056], ["N", 0.0, 0.0, 0.4056], ["N", 0.1667, 0.3333, 0.4056], ["N", 0.3333, 0.6667, 0.4056], ["N", 0.3333, 0.1667, 0.4056], ["N", 0.5, 0.5, 0.4056], ["N", 0.6667, 0.8333, 0.4056], ["N", 0.5, 0.0, 0.4056], ["N", 0.6667, 0.3333, 0.4056], ["N", 0.8333, 0.6667, 0.4056], ["N", 0.8333, 0.1667, 0.4056], ["Ga", 0.0, 0.5, 0.3652], ["Ga", 0.1667, 0.8333, 0.3652], ["Ga", 0.0, 0.0, 0.3652], ["Ga", 0.1667, 0.3333, 0.3652], ["Ga", 0.3333, 0.6667, 0.3652], ["Ga", 0.3333, 0.1667, 0.3652], ["Ga", 0.5, 0.5, 0.3652], ["Ga", 0.6667, 0.8333, 0.3652], ["Ga", 0.5, 0.0, 0.3652], ["Ga", 0.6667, 0.3333, 0.3652], ["Ga", 0.8333, 0.6667, 0.3652], ["Ga", 0.8333, 0.1667, 0.3652], ["N", 0.1667, 0.6667, 0.3519], ["N", 0.3333, 1.0, 0.3519], ["N", 0.1667, 0.1667, 0.3519], ["N", 0.3333, 0.5, 0.3519], ["N", 0.5, 0.8333, 0.3519], ["N", 0.5, 0.3333, 0.3519], ["N", 0.6667, 0.6667, 0.3519], ["N", 0.8333, 1.0, 0.3519], ["N", 0.6667, 0.1667, 0.3519], ["N", 0.8333, 0.5, 0.3519], ["N", 0.0, 0.8333, 0.3519], ["N", 1.0, 0.3333, 0.3519], ["H", 0.3333, 1.0, 0.3309], ["H", 0.1667, 0.1667, 0.3309], ["H", 0.3333, 0.5, 0.3309], ["H", 0.5, 0.8333, 0.3309], ["H", 0.6667, 0.6667, 0.3309], ["H", 0.6667, 0.1667, 0.3309], ["H", 0.8333, 0.5, 0.3309], ["H", 0.0, 0.8333, 0.3309], ["H", 1.0, 0.3333, 0.3309], ["Ga", 0.999, 0.499, 0.0092], ["Ga", 0.1727, 0.8352, 0.9998], ["Ga", 0.9958, 0.0016, 0.9993], ["Ga", 0.1703, 0.3316, 0.9994], ["Ga", 0.3268, 0.6618, 0.0012], ["Ga", 0.3314, 0.1655, 0.9991], ["Ga", 0.5013, 0.5036, 0.9973], ["Ga", 0.6608, 0.8424, 0.9996], ["Ga", 0.5041, 0.0119, 0.0013], ["Ga", 0.6694, 0.3357, 0.9967], ["Ga", 0.8379, 0.6738, 0.9977], ["Ga", 0.8342, 0.1711, 0.9991], ["N", 0.1648, 0.6672, 0.0149], ["N", 0.3339, 0.0025, 0.0141], ["N", 0.1651, 0.1651, 0.0135], ["N", 0.3357, 0.4999, 0.0131], ["N", 0.4917, 0.8346, 0.0133], ["N", 0.5018, 0.3366, 0.0111], ["N", 0.668, 0.6724, 0.0111], ["N", 0.8306, 0.0033, 0.0131], ["N", 0.6725, 0.1755, 0.0138], ["N", 0.8328, 0.5041, 0.0125], ["N", 0.0035, 0.8363, 0.0123], ["N", 0.004, 0.334, 0.0138], ["Ga", 0.1687, 0.6693, 0.0552], ["Ga", 0.3335, 0.0008, 0.0538], ["Ga", 0.1667, 0.1658, 0.0534], ["Ga", 0.3342, 0.4995, 0.0534], ["Ga", 0.4994, 0.8339, 0.0536], ["Ga", 0.5001, 0.3337, 0.0523], ["Ga", 0.6665, 0.6673, 0.0524], ["Ga", 0.8332, 0.0002, 0.0534], ["Ga", 0.6679, 0.1684, 0.0536], ["Ga", 0.83, 0.5003, 0.054], ["Ga", 0.0005, 0.8339, 0.0529], ["Ga", 0.0006, 0.3305, 0.0546], ["N", 0.0, 0.5, 0.0669], ["N", 0.1667, 0.8333, 0.0669], ["N", 0.0, 0.0, 0.0669], ["N", 0.1667, 0.3333, 0.0669], ["N", 0.3333, 0.6667, 0.0669], ["N", 0.3333, 0.1667, 0.0669], ["N", 0.5, 0.5, 0.0669], ["N", 0.6667, 0.8333, 0.0669], ["N", 0.5, 0.0, 0.0669], ["N", 0.6667, 0.3333, 0.0669], ["N", 0.8333, 0.6667, 0.0669], ["N", 0.8333, 0.1667, 0.0669], ["Ga", 0.0, 0.5, 0.1074], ["Ga", 0.1667, 0.8333, 0.1074], ["Ga", 0.0, 0.0, 0.1074], ["Ga", 0.1667, 0.3333, 0.1074], ["Ga", 0.3333, 0.6667, 0.1074], ["Ga", 0.3333, 0.1667, 0.1074], ["Ga", 0.5, 0.5, 0.1074], ["Ga", 0.6667, 0.8333, 0.1074], ["Ga", 0.5, 0.0, 0.1074], ["Ga", 0.6667, 0.3333, 0.1074], ["Ga", 0.8333, 0.6667, 0.1074], ["Ga", 0.8333, 0.1667, 0.1074], ["N", 0.1667, 0.6667, 0.1206], ["N", 0.3333, 1.0, 0.1206], ["N", 0.1667, 0.1667, 0.1206], ["N", 0.3333, 0.5, 0.1206], ["N", 0.5, 0.8333, 0.1206], ["N", 0.5, 0.3333, 0.1206], ["N", 0.6667, 0.6667, 0.1206], ["N", 0.8333, 1.0, 0.1206], ["N", 0.6667, 0.1667, 0.1206], ["N", 0.8333, 0.5, 0.1206], ["N", 0.0, 0.8333, 0.1206], ["N", 1.0, 0.3333, 0.1206], ["Ga", 0.1667, 0.6667, 0.161], ["Ga", 0.3333, 1.0, 0.161], ["Ga", 0.1667, 0.1667, 0.161], ["Ga", 0.3333, 0.5, 0.161], ["Ga", 0.5, 0.8333, 0.161], ["Ga", 0.5, 0.3333, 0.161], ["Ga", 0.6667, 0.6667, 0.161], ["Ga", 0.8333, 1.0, 0.161], ["Ga", 0.6667, 0.1667, 0.161], ["Ga", 0.8333, 0.5, 0.161], ["Ga", 0.0, 0.8333, 0.161], ["Ga", 1.0, 0.3333, 0.161], ["N", 0.0, 0.5, 0.1743], ["N", 0.1667, 0.8333, 0.1743], ["N", 0.0, 0.0, 0.1743], ["N", 0.1667, 0.3333, 0.1743], ["N", 0.3333, 0.6667, 0.1743], ["N", 0.3333, 0.1667, 0.1743], ["N", 0.5, 0.5, 0.1743], ["N", 0.6667, 0.8333, 0.1743], ["N", 0.5, 0.0, 0.1743], ["N", 0.6667, 0.3333, 0.1743], ["N", 0.8333, 0.6667, 0.1743], ["N", 0.8333, 0.1667, 0.1743], ["Ga", 0.0, 0.5, 0.2147], ["Ga", 0.1667, 0.8333, 0.2147], ["Ga", 0.0, 0.0, 0.2147], ["Ga", 0.1667, 0.3333, 0.2147], ["Ga", 0.3333, 0.6667, 0.2147], ["Ga", 0.3333, 0.1667, 0.2147], ["Ga", 0.5, 0.5, 0.2147], ["Ga", 0.6667, 0.8333, 0.2147], ["Ga", 0.5, 0.0, 0.2147], ["Ga", 0.6667, 0.3333, 0.2147], ["Ga", 0.8333, 0.6667, 0.2147], ["Ga", 0.8333, 0.1667, 0.2147], ["N", 0.1667, 0.6667, 0.2279], ["N", 0.3333, 1.0, 0.2279], ["N", 0.1667, 0.1667, 0.2279], ["N", 0.3333, 0.5, 0.2279], ["N", 0.5, 0.8333, 0.2279], ["N", 0.5, 0.3333, 0.2279], ["N", 0.6667, 0.6667, 0.2279], ["N", 0.8333, 1.0, 0.2279], ["N", 0.6667, 0.1667, 0.2279], ["N", 0.8333, 0.5, 0.2279], ["N", 0.0, 0.8333, 0.2279], ["N", 1.0, 0.3333, 0.2279], ["H", 0.3333, 1.0, 0.249], ["H", 0.1667, 0.1667, 0.249], ["H", 0.3333, 0.5, 0.249], ["H", 0.5, 0.8333, 0.249], ["H", 0.6667, 0.6667, 0.249], ["H", 0.6667, 0.1667, 0.249], ["H", 0.8333, 0.5, 0.249], ["H", 0.0, 0.8333, 0.249], ["H", 1.0, 0.3333, 0.249], ["O", 0.7015, 0.3775, 0.7252], ["Sm", 0.638, 0.894, 0.8898], ["Sm", 0.4228, 0.8457, 0.9438], ["Sm", 0.198, 0.2458, 0.7059], ["O", 0.8164, 0.3233, 0.8428], ["O", 0.7063, 0.8375, 0.6183], ["Sm", 0.1907, 0.7606, 0.7723], ["O", 0.9735, 0.4308, 0.6902], ["O", 0.249, 0.3519, 0.8344], ["Sm", 0.6898, 0.1739, 0.9337], ["O", 0.7203, 0.1811, 0.7749], ["O", 0.0014, 0.4856, 0.6208], ["O", 0.5129, 0.4862, 0.617], ["O", 0.0661, 0.6628, 0.7297], ["Sm", 0.2679, 0.1733, 0.8313], ["O", 0.6901, 0.3478, 0.9592], ["O", 0.0543, 0.8587, 0.7682], ["Sm", 0.8324, 0.8974, 0.6991], ["Sm", 0.003, 0.1816, 0.9341], ["O", 0.1553, 0.8508, 0.6176], ["Ba", 0.0014, 0.9823, 0.6322], ["O", 0.8099, 0.5958, 0.8003], ["Ba", 0.7218, 0.4959, 0.8537], ["Sm", 0.5281, 0.5897, 0.715], ["O", 0.8735, 0.0851, 0.6708], ["O", 0.4728, 0.7068, 0.915], ["O", 0.7647, 0.6879, 0.7216], ["O", 0.2854, 0.6389, 0.9635], ["Ba", 0.8959, 0.4111, 0.7944], ["Sm", 0.9888, 0.8092, 0.8166], ["O", 0.1007, 0.3052, 0.7383], ["O", 0.1771, 0.7951, 0.8161], ["O", 0.7827, 0.5229, 0.6649], ["O", 0.5903, 0.9485, 0.8501], ["O", 0.5473, 0.6249, 0.7614], ["O", 0.1917, 0.8224, 0.9621], ["O", 0.7668, 0.7949, 0.8997], ["O", 0.5118, 0.9865, 0.9067], ["O", 0.3056, 0.1541, 0.6736], ["O", 0.2512, 0.1698, 0.7862], ["Sm", 0.7639, 0.701, 0.7673], ["Ba", 0.0319, 0.292, 0.8649], ["O", 0.1579, 0.55, 0.7702], ["Sm", 0.6345, 0.1629, 0.8645], ["O", 0.1139, 0.4022, 0.9111], ["Ba", 0.4863, 0.3131, 0.93], ["Sm", 0.9949, 0.3176, 0.6501], ["O", 0.486, 0.0931, 0.7126], ["O", 0.3642, 0.6552, 0.7102], ["O", 0.1038, 0.0908, 0.9075], ["Sm", 0.9953, 0.6573, 0.6441], ["Sm", 0.047, 0.0489, 0.7662], ["O", 0.4771, 0.909, 0.6699], ["Sm", 0.5265, 0.2943, 0.6954], ["Ba", 0.493, 0.1822, 0.7629], ["O", 0.5022, 0.5197, 0.958], ["Sm", 0.6687, 0.9735, 0.6448], ["O", 0.8506, 0.9055, 0.7879], ["Ba", 0.1748, 0.9054, 0.708], ["Ba", 0.9926, 0.5921, 0.9353], ["O", 0.4063, 0.3471, 0.725], ["Sm", 0.6744, 0.6305, 0.6466], ["Sm", 0.343, 0.6781, 0.6629], ["Ba", 0.3084, 0.4421, 0.7822], ["O", 0.8451, 0.6808, 0.9595], ["Sm", 0.3373, 0.3345, 0.6425], ["O", 0.6296, 0.8517, 0.9621], ["O", 0.3195, 0.1439, 0.9616], ["O", 0.2019, 0.3869, 0.6728], ["O", 0.9545, 0.822, 0.6717], ["O", 0.0427, 0.0331, 0.7211], ["Sm", 0.4916, 0.8966, 0.7175], ["O", 0.3541, 0.6634, 0.62], ["O", 0.5241, 0.0409, 0.9639], ["Sm", 0.685, 0.7187, 0.9412], ["O", 0.1116, 0.827, 0.9058], ["O", 0.0688, 0.0011, 0.8433], ["O", 0.1427, 0.2897, 0.6188], ["O", 0.8559, 0.6918, 0.6164], ["Sm", 0.1452, 0.9742, 0.9415], ["Sm", 0.9807, 0.891, 0.8833], ["O", 0.1777, 0.3246, 0.9619], ["O", 0.5136, 0.0119, 0.6179], ["O", 0.6728, 0.3061, 0.8993], ["O", 0.6966, 0.9412, 0.7275], ["O", 0.1989, 0.7587, 0.6666], ["O", 0.3999, 0.9002, 0.7584], ["O", 0.4436, 0.1511, 0.8481], ["O", 0.8308, 0.1593, 0.6195], ["O", 0.6299, 0.7646, 0.6754], ["Ba", 0.6322, 0.9421, 0.7928], ["O", 0.9263, 0.7118, 0.8564], ["Sm", 0.3036, 0.5042, 0.9356], ["Sm", 0.8635, 0.559, 0.7063], ["Sm", 0.3405, 0.9805, 0.6438], ["O", 0.8559, 0.2008, 0.9618], ["O", 0.3255, 0.1538, 0.618], ["Sm", 0.1433, 0.5169, 0.7234], ["Ba", 0.2924, 0.868, 0.8632], ["Ba", 0.8162, 0.2086, 0.7248], ["O", 0.9839, 0.0012, 0.9614], ["O", 0.5033, 0.4665, 0.6743], ["O", 0.8103, 0.1101, 0.9019]]}, "structure_after_r2scan": {"lattice_angstrom": [[9.567, 5.524, 0.0], [-9.567, 5.524, 0.0], [0.0, 0.0, 48.385]], "sites_fractional": [["Ga", 0.0028, 0.4965, 0.5816], ["Ga", 0.166, 0.8315, 0.5805], ["Ga", 0.0005, 0.0008, 0.5677], ["Ga", 0.1621, 0.3285, 0.5813], ["Ga", 0.3363, 0.6649, 0.5831], ["Ga", 0.3323, 0.16, 0.58], ["Ga", 0.5009, 0.499, 0.5801], ["Ga", 0.6689, 0.8295, 0.5813], ["Ga", 0.5017, 0.9984, 0.58], ["Ga", 0.6672, 0.3322, 0.5733], ["Ga", 0.832, 0.6665, 0.5803], ["Ga", 0.835, 0.1687, 0.5815], ["N", 0.168, 0.665, 0.5679], ["N", 0.3335, 0.9957, 0.5663], ["N", 0.1701, 0.1677, 0.5652], ["N", 0.3311, 0.4954, 0.5677], ["N", 0.5035, 0.8317, 0.5674], ["N", 0.4984, 0.3294, 0.5662], ["N", 0.6665, 0.6645, 0.5662], ["N", 0.8316, 0.0004, 0.566], ["N", 0.6685, 0.166, 0.5661], ["N", 0.836, 0.5003, 0.567], ["N", 0.9997, 0.8314, 0.5653], ["N", 0.9996, 0.3314, 0.5665], ["Ga", 0.1678, 0.6662, 0.5275], ["Ga", 0.3334, 0.999, 0.5265], ["Ga", 0.1709, 0.1712, 0.525], ["Ga", 0.3328, 0.5003, 0.5274], ["Ga", 0.4996, 0.8322, 0.5273], ["Ga", 0.4986, 0.3333, 0.5257], ["Ga", 0.6663, 0.6666, 0.5265], ["Ga", 0.8288, 0.9999, 0.5254], ["Ga", 0.6665, 0.1648, 0.5258], ["Ga", 0.8358, 0.5014, 0.5261], ["Ga", 0.0004, 0.8296, 0.525], ["Ga", 0.0002, 0.3334, 0.5268], ["N", 0.0, 0.5, 0.513], ["N", 0.1667, 0.8333, 0.513], ["N", 0.0, 0.0, 0.513], ["N", 0.1667, 0.3333, 0.513], ["N", 0.3333, 0.6667, 0.513], ["N", 0.3333, 0.1667, 0.513], ["N", 0.5, 0.5, 0.513], ["N", 0.6667, 0.8333, 0.513], ["N", 0.5, 0.0, 0.513], ["N", 0.6667, 0.3333, 0.513], ["N", 0.8333, 0.6667, 0.513], ["N", 0.8333, 0.1667, 0.513], ["Ga", 0.0, 0.5, 0.4725], ["Ga", 0.1667, 0.8333, 0.4725], ["Ga", 0.0, 0.0, 0.4725], ["Ga", 0.1667, 0.3333, 0.4725], ["Ga", 0.3333, 0.6667, 0.4725], ["Ga", 0.3333, 0.1667, 0.4725], ["Ga", 0.5, 0.5, 0.4725], ["Ga", 0.6667, 0.8333, 0.4725], ["Ga", 0.5, 0.0, 0.4725], ["Ga", 0.6667, 0.3333, 0.4725], ["Ga", 0.8333, 0.6667, 0.4725], ["Ga", 0.8333, 0.1667, 0.4725], ["N", 0.1667, 0.6667, 0.4593], ["N", 0.3333, 1.0, 0.4593], ["N", 0.1667, 0.1667, 0.4593], ["N", 0.3333, 0.5, 0.4593], ["N", 0.5, 0.8333, 0.4593], ["N", 0.5, 0.3333, 0.4593], ["N", 0.6667, 0.6667, 0.4593], ["N", 0.8333, 1.0, 0.4593], ["N", 0.6667, 0.1667, 0.4593], ["N", 0.8333, 0.5, 0.4593], ["N", 0.0, 0.8333, 0.4593], ["N", 1.0, 0.3333, 0.4593], ["Ga", 0.1667, 0.6667, 0.4188], ["Ga", 0.3333, 1.0, 0.4188], ["Ga", 0.1667, 0.1667, 0.4188], ["Ga", 0.3333, 0.5, 0.4188], ["Ga", 0.5, 0.8333, 0.4188], ["Ga", 0.5, 0.3333, 0.4188], ["Ga", 0.6667, 0.6667, 0.4188], ["Ga", 0.8333, 1.0, 0.4188], ["Ga", 0.6667, 0.1667, 0.4188], ["Ga", 0.8333, 0.5, 0.4188], ["Ga", 0.0, 0.8333, 0.4188], ["Ga", 1.0, 0.3333, 0.4188], ["N", 0.0, 0.5, 0.4056], ["N", 0.1667, 0.8333, 0.4056], ["N", 0.0, 0.0, 0.4056], ["N", 0.1667, 0.3333, 0.4056], ["N", 0.3333, 0.6667, 0.4056], ["N", 0.3333, 0.1667, 0.4056], ["N", 0.5, 0.5, 0.4056], ["N", 0.6667, 0.8333, 0.4056], ["N", 0.5, 0.0, 0.4056], ["N", 0.6667, 0.3333, 0.4056], ["N", 0.8333, 0.6667, 0.4056], ["N", 0.8333, 0.1667, 0.4056], ["Ga", 0.0, 0.5, 0.3652], ["Ga", 0.1667, 0.8333, 0.3652], ["Ga", 0.0, 0.0, 0.3652], ["Ga", 0.1667, 0.3333, 0.3652], ["Ga", 0.3333, 0.6667, 0.3652], ["Ga", 0.3333, 0.1667, 0.3652], ["Ga", 0.5, 0.5, 0.3652], ["Ga", 0.6667, 0.8333, 0.3652], ["Ga", 0.5, 0.0, 0.3652], ["Ga", 0.6667, 0.3333, 0.3652], ["Ga", 0.8333, 0.6667, 0.3652], ["Ga", 0.8333, 0.1667, 0.3652], ["N", 0.1667, 0.6667, 0.3519], ["N", 0.3333, 1.0, 0.3519], ["N", 0.1667, 0.1667, 0.3519], ["N", 0.3333, 0.5, 0.3519], ["N", 0.5, 0.8333, 0.3519], ["N", 0.5, 0.3333, 0.3519], ["N", 0.6667, 0.6667, 0.3519], ["N", 0.8333, 1.0, 0.3519], ["N", 0.6667, 0.1667, 0.3519], ["N", 0.8333, 0.5, 0.3519], ["N", 0.0, 0.8333, 0.3519], ["N", 1.0, 0.3333, 0.3519], ["H", 0.3333, 1.0, 0.3309], ["H", 0.1667, 0.1667, 0.3309], ["H", 0.3333, 0.5, 0.3309], ["H", 0.5, 0.8333, 0.3309], ["H", 0.6667, 0.6667, 0.3309], ["H", 0.6667, 0.1667, 0.3309], ["H", 0.8333, 0.5, 0.3309], ["H", 0.0, 0.8333, 0.3309], ["H", 1.0, 0.3333, 0.3309], ["Ga", 0.003, 0.4995, 0.0091], ["Ga", 0.1721, 0.8315, 0.0025], ["Ga", 0.9937, 0.0012, 0.0009], ["Ga", 0.1731, 0.3331, 1.0], ["Ga", 0.3336, 0.6655, 0.0005], ["Ga", 0.3337, 0.1659, 0.0002], ["Ga", 0.503, 0.5034, 0.9968], ["Ga", 0.6645, 0.8451, 0.9987], ["Ga", 0.5007, 0.0049, 0.0004], ["Ga", 0.6682, 0.3339, 0.9974], ["Ga", 0.8429, 0.6721, 0.9987], ["Ga", 0.8363, 0.1729, 0.0003], ["N", 0.1694, 0.6648, 0.0157], ["N", 0.3353, 0.0019, 0.0147], ["N", 0.1657, 0.1646, 0.0138], ["N", 0.3395, 0.5018, 0.013], ["N", 0.4963, 0.8347, 0.0135], ["N", 0.5029, 0.3375, 0.0117], ["N", 0.6712, 0.6729, 0.0105], ["N", 0.8309, 0.005, 0.0141], ["N", 0.6691, 0.1713, 0.0134], ["N", 0.8349, 0.5017, 0.013], ["N", 0.0041, 0.8368, 0.0135], ["N", 0.0067, 0.3346, 0.0145], ["Ga", 0.1693, 0.6684, 0.0554], ["Ga", 0.3347, 0.0013, 0.0541], ["Ga", 0.1667, 0.1659, 0.0535], ["Ga", 0.3348, 0.5001, 0.0531], ["Ga", 0.4998, 0.8339, 0.0534], ["Ga", 0.5002, 0.3342, 0.0525], ["Ga", 0.6666, 0.6675, 0.052], ["Ga", 0.8323, 0.0001, 0.0537], ["Ga", 0.6668, 0.1674, 0.0532], ["Ga", 0.8306, 0.5, 0.054], ["Ga", 0.0003, 0.8342, 0.0535], ["Ga", 0.001, 0.3308, 0.0548], ["N", 0.0, 0.5, 0.0669], ["N", 0.1667, 0.8333, 0.0669], ["N", 0.0, 0.0, 0.0669], ["N", 0.1667, 0.3333, 0.0669], ["N", 0.3333, 0.6667, 0.0669], ["N", 0.3333, 0.1667, 0.0669], ["N", 0.5, 0.5, 0.0669], ["N", 0.6667, 0.8333, 0.0669], ["N", 0.5, 0.0, 0.0669], ["N", 0.6667, 0.3333, 0.0669], ["N", 0.8333, 0.6667, 0.0669], ["N", 0.8333, 0.1667, 0.0669], ["Ga", 0.0, 0.5, 0.1074], ["Ga", 0.1667, 0.8333, 0.1074], ["Ga", 0.0, 0.0, 0.1074], ["Ga", 0.1667, 0.3333, 0.1074], ["Ga", 0.3333, 0.6667, 0.1074], ["Ga", 0.3333, 0.1667, 0.1074], ["Ga", 0.5, 0.5, 0.1074], ["Ga", 0.6667, 0.8333, 0.1074], ["Ga", 0.5, 0.0, 0.1074], ["Ga", 0.6667, 0.3333, 0.1074], ["Ga", 0.8333, 0.6667, 0.1074], ["Ga", 0.8333, 0.1667, 0.1074], ["N", 0.1667, 0.6667, 0.1206], ["N", 0.3333, 1.0, 0.1206], ["N", 0.1667, 0.1667, 0.1206], ["N", 0.3333, 0.5, 0.1206], ["N", 0.5, 0.8333, 0.1206], ["N", 0.5, 0.3333, 0.1206], ["N", 0.6667, 0.6667, 0.1206], ["N", 0.8333, 1.0, 0.1206], ["N", 0.6667, 0.1667, 0.1206], ["N", 0.8333, 0.5, 0.1206], ["N", 0.0, 0.8333, 0.1206], ["N", 1.0, 0.3333, 0.1206], ["Ga", 0.1667, 0.6667, 0.161], ["Ga", 0.3333, 1.0, 0.161], ["Ga", 0.1667, 0.1667, 0.161], ["Ga", 0.3333, 0.5, 0.161], ["Ga", 0.5, 0.8333, 0.161], ["Ga", 0.5, 0.3333, 0.161], ["Ga", 0.6667, 0.6667, 0.161], ["Ga", 0.8333, 1.0, 0.161], ["Ga", 0.6667, 0.1667, 0.161], ["Ga", 0.8333, 0.5, 0.161], ["Ga", 0.0, 0.8333, 0.161], ["Ga", 1.0, 0.3333, 0.161], ["N", 0.0, 0.5, 0.1743], ["N", 0.1667, 0.8333, 0.1743], ["N", 0.0, 0.0, 0.1743], ["N", 0.1667, 0.3333, 0.1743], ["N", 0.3333, 0.6667, 0.1743], ["N", 0.3333, 0.1667, 0.1743], ["N", 0.5, 0.5, 0.1743], ["N", 0.6667, 0.8333, 0.1743], ["N", 0.5, 0.0, 0.1743], ["N", 0.6667, 0.3333, 0.1743], ["N", 0.8333, 0.6667, 0.1743], ["N", 0.8333, 0.1667, 0.1743], ["Ga", 0.0, 0.5, 0.2147], ["Ga", 0.1667, 0.8333, 0.2147], ["Ga", 0.0, 0.0, 0.2147], ["Ga", 0.1667, 0.3333, 0.2147], ["Ga", 0.3333, 0.6667, 0.2147], ["Ga", 0.3333, 0.1667, 0.2147], ["Ga", 0.5, 0.5, 0.2147], ["Ga", 0.6667, 0.8333, 0.2147], ["Ga", 0.5, 0.0, 0.2147], ["Ga", 0.6667, 0.3333, 0.2147], ["Ga", 0.8333, 0.6667, 0.2147], ["Ga", 0.8333, 0.1667, 0.2147], ["N", 0.1667, 0.6667, 0.2279], ["N", 0.3333, 1.0, 0.2279], ["N", 0.1667, 0.1667, 0.2279], ["N", 0.3333, 0.5, 0.2279], ["N", 0.5, 0.8333, 0.2279], ["N", 0.5, 0.3333, 0.2279], ["N", 0.6667, 0.6667, 0.2279], ["N", 0.8333, 1.0, 0.2279], ["N", 0.6667, 0.1667, 0.2279], ["N", 0.8333, 0.5, 0.2279], ["N", 0.0, 0.8333, 0.2279], ["N", 1.0, 0.3333, 0.2279], ["H", 0.3333, 1.0, 0.249], ["H", 0.1667, 0.1667, 0.249], ["H", 0.3333, 0.5, 0.249], ["H", 0.5, 0.8333, 0.249], ["H", 0.6667, 0.6667, 0.249], ["H", 0.6667, 0.1667, 0.249], ["H", 0.8333, 0.5, 0.249], ["H", 0.0, 0.8333, 0.249], ["H", 1.0, 0.3333, 0.249], ["O", 0.7126, 0.4124, 0.7303], ["Sm", 0.6304, 0.8824, 0.8878], ["Sm", 0.3615, 0.8413, 0.9362], ["Sm", 0.2092, 0.2536, 0.7065], ["O", 0.8174, 0.3268, 0.8448], ["O", 0.707, 0.8376, 0.6184], ["Sm", 0.1884, 0.7703, 0.7727], ["O", 0.9687, 0.4487, 0.6883], ["O", 0.2225, 0.3568, 0.8355], ["Sm", 0.6839, 0.1553, 0.9352], ["O", 0.7111, 0.191, 0.7773], ["O", 0.9954, 0.4807, 0.619], ["O", 0.5151, 0.4873, 0.617], ["O", 0.0778, 0.6817, 0.7298], ["Sm", 0.2612, 0.1845, 0.8351], ["O", 0.6841, 0.3428, 0.96], ["O", 0.033, 0.8511, 0.771], ["Sm", 0.84, 0.9125, 0.7012], ["Sm", 0.0047, 0.1791, 0.9349], ["O", 0.146, 0.8404, 0.6177], ["Ba", 0.9952, 0.9718, 0.6321], ["O", 0.8057, 0.6032, 0.8077], ["Ba", 0.7366, 0.51, 0.8588], ["Sm", 0.5224, 0.5912, 0.7196], ["O", 0.8797, 0.0921, 0.6709], ["O", 0.4304, 0.7097, 0.9079], ["O", 0.7581, 0.7035, 0.7251], ["O", 0.3032, 0.6473, 0.9631], ["Ba", 0.8856, 0.4179, 0.7968], ["Sm", 0.9959, 0.8227, 0.8196], ["O", 0.0973, 0.2983, 0.7408], ["O", 0.2012, 0.8321, 0.8173], ["O", 0.7487, 0.4966, 0.6682], ["O", 0.5823, 0.9467, 0.8481], ["O", 0.5353, 0.6312, 0.7668], ["O", 0.1797, 0.8064, 0.9658], ["O", 0.7603, 0.7633, 0.8975], ["O", 0.5162, 0.0017, 0.9033], ["O", 0.3151, 0.157, 0.6742], ["O", 0.2384, 0.1704, 0.789], ["Sm", 0.7598, 0.7061, 0.7723], ["Ba", 0.0041, 0.2793, 0.8659], ["O", 0.1376, 0.5467, 0.7721], ["Sm", 0.6182, 0.1628, 0.865], ["O", 0.0927, 0.4039, 0.9131], ["Ba", 0.4811, 0.3026, 0.9283], ["Sm", 0.9904, 0.3178, 0.6504], ["O", 0.5397, 0.1262, 0.7131], ["O", 0.3616, 0.6618, 0.714], ["O", 0.1243, 0.0941, 0.9103], ["Sm", 0.9887, 0.6413, 0.6459], ["Sm", 0.0363, 0.0584, 0.7666], ["O", 0.4713, 0.9186, 0.6713], ["Sm", 0.555, 0.3188, 0.6939], ["Ba", 0.4913, 0.1991, 0.7633], ["O", 0.5082, 0.5173, 0.9572], ["Sm", 0.666, 0.9781, 0.6451], ["O", 0.8436, 0.9147, 0.7925], ["Ba", 0.2068, 0.9214, 0.7082], ["Ba", 0.947, 0.5291, 0.9343], ["O", 0.4153, 0.3495, 0.7278], ["Sm", 0.6708, 0.6372, 0.6487], ["Sm", 0.3493, 0.6748, 0.6646], ["Ba", 0.2907, 0.442, 0.7844], ["O", 0.8616, 0.6772, 0.9606], ["Sm", 0.3331, 0.3342, 0.6421], ["O", 0.6516, 0.8613, 0.9614], ["O", 0.3233, 0.1438, 0.963], ["O", 0.1988, 0.399, 0.6742], ["O", 0.9303, 0.7998, 0.6729], ["O", 0.0615, 0.0328, 0.721], ["Sm", 0.5114, 0.9111, 0.718], ["O", 0.3548, 0.668, 0.6199], ["O", 0.5021, 0.0165, 0.9629], ["Sm", 0.7042, 0.7197, 0.9427], ["O", 0.1681, 0.842, 0.9095], ["O", 0.0512, 0.0068, 0.8481], ["O", 0.1371, 0.2887, 0.6182], ["O", 0.8509, 0.6847, 0.617], ["Sm", 0.1396, 0.9639, 0.9461], ["Sm", 0.9959, 0.8876, 0.887], ["O", 0.1835, 0.3278, 0.9629], ["O", 0.5143, 0.0166, 0.6172], ["O", 0.701, 0.3201, 0.9024], ["O", 0.721, 0.9669, 0.733], ["O", 0.1964, 0.7558, 0.6681], ["O", 0.3918, 0.9216, 0.7553], ["O", 0.4661, 0.2204, 0.8512], ["O", 0.8278, 0.1596, 0.6184], ["O", 0.6204, 0.7809, 0.6779], ["Ba", 0.6267, 0.9481, 0.7933], ["O", 0.9802, 0.7132, 0.8609], ["Sm", 0.3065, 0.5073, 0.9334], ["Sm", 0.8716, 0.5934, 0.7078], ["Sm", 0.3365, 0.9803, 0.6437], ["O", 0.8646, 0.2159, 0.9637], ["O", 0.3139, 0.1484, 0.617], ["Sm", 0.1362, 0.5177, 0.723], ["Ba", 0.2689, 0.8013, 0.8639], ["Ba", 0.8126, 0.2315, 0.7281], ["O", 0.9674, 0.9899, 0.9631], ["O", 0.4855, 0.4782, 0.676], ["O", 0.8118, 0.0894, 0.904]]}, "definitions": "The barrier for holes is the channel's valence edge less the insulator's, and that for electrons is the insulator's conduction edge less the channel's. By our own rule, the glass's valence edge passes over one filled level for every 20 anions, which in oxides usually puts it 0.2 to 0.7 eV under the highest, and with nitrogen can put it further. Its conduction edge passes over up to as many empty levels that are spread over fewer than ten atoms.", "run_times": ["r²SCAN and HSE06 on the channel's crystal in our DFT code (4 atoms): 11 s on 16 vCPUs (Intel Xeon).", "melt, quench and vibrations of the glass with PET-MAD, 6 runs (94 atoms): 1,193 to 1,741 s each on 4 vCPUs (AMD EPYC, Intel Xeon).", "r²SCAN relaxation of the glass in our DFT code, 6 runs (94 atoms): 226 to 768 s each on 16 vCPUs (AMD EPYC, Intel Xeon).", "levels of the glass in our DFT code, once with HSE06 and twice with dielectric-dependent PBE0, 6 runs (94 atoms): 288 to 806 s each on 16 vCPUs (AMD EPYC, Intel Xeon).", "melt and quench of the insulator on the channel with PET-MAD, 10 runs (271 atoms): 1,012 to 1,721 s each on 16 vCPUs (AMD EPYC).", "r²SCAN relaxation of the stack in our DFT code, 10 runs (361 atoms): 541 to 1,032 s each on 16 vCPUs (AMD EPYC)."]}